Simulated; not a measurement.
{"title": "Hydrogen abstraction by a radical, on α-cristobalite SiO₂(101) with 4.9 single silanols per nm²: first SiH(NMe₂)₃ binds at O–H and loses NMe₂ as HNMe₂; and in this step the radical OH takes a hydrogen from the grafted group's NMe₂", "sort": "hydrogen abstraction by a radical", "process": "Steps of this sort occur in a plasma's half-cycle of atomic layer deposition. These molecules and this surface are one of many combinations that were calculated for comparison, and need not be a working process.", "equation": "O–SiH(NMe₂)₂* + OH → O–SiH(NMe₂)(NMeCH₂)* + H₂O", "notation": "A star marks what is bound to the surface. The atoms before a grafted atom count the surface's hydrogens that its ligands have taken, and it may be bonded to more. NMe₂ is dimethylamido.", "surface": "α-cristobalite SiO₂(101) with 4.9 single silanols per nm², carrying the product of O–H* + SiH(NMe₂)₃ → O–SiH(NMe₂)₂* + HNMe₂. Its Si atom is bonded to one O of the face's own", "molecules": ["SiH(NMe₂)₃, tris(dimethylamino)silane (3DMAS)", "OH, hydroxyl radical"], "series": [{"series": "on α-cristobalite SiO₂(101) with 4.9 single silanols per nm²: first a precursor of Si binds at O–H and loses NMe₂ as HNMe₂; and in this step the radical OH takes a hydrogen from the grafted group's NMe₂", "what_changes": "the rest of the precursor", "here": "SiH(NMe₂)₃"}, {"series": "on α-cristobalite SiO₂(101) with 4.9 single silanols per nm²: first SiH(NMe₂)₃ binds at O–H and loses NMe₂ as HNMe₂; and in this step the radical R takes a hydrogen from the grafted group's NMe₂", "what_changes": "the radical R", "here": "OH"}], "method": {"slab": "The slab was cut from the bulk crystal, with two sheets of tetrahedra. Its lowest layers are held at the bulk's places, and their cut bonds are capped with H. Its top was annealed with the learned potential PET-MAD-S 1.6, and r²SCAN+rVV10 then chose among several forms. The cell has r²SCAN+rVV10's own lattice constants. For this record DFT relaxed all but the 40 held atoms of the slab's 131 (Si₃₃C₄H₂₈N₂O₆₄), in a periodic cell of 12.86 by 12.86 Å at 99° (1.63 nm²) that is 27.5 Å high. Any DFT that went into making the slab beforehand, as for its lattice constants, was done in our DFT code, another plane-wave PAW code.", "dft": "Plane-wave PAW DFT in VASP 6.6.1, with a cutoff of 500 eV, the Γ point alone, Gaussian smearing of 0.01 eV and a dipole correction. Each gas is one molecule in a box, at the same cutoff. The PAW datasets are VASP's C_GW_new, H_GW, N_GW_new, O_GW_new and Si, whose projectors are applied in real space on slabs. Structures were converged on r²SCAN+rVV10's own forces, to 0.03 eV/Å unless a doubt says otherwise, by our optimiser, in which a learned potential only chooses the next point. Each energy is then a single point from a fresh start, with its total moment held at a whole number. Where a closed shell on a slab had orbitals that polarise easily, or a narrow gap, a start with opposed moments was tried too, and a triplet if that won, if the gap was narrow or, in r²SCAN+rVV10, if one atom had filled and empty levels close together. A molecule with a small gap was tried at other total moments. Other methods began from r²SCAN+rVV10's moments, and on a slab kept an open shell's total. The lowest state is given, and that search can miss a lower one. The values in HSE06-D3(BJ), rev-vdW-DF2 and RPBE are such single points on r²SCAN+rVV10's structures, and not those methods' own minima or saddles. RPBE has no dispersion term, so can put a state that dispersion binds, as it does a large adsorbed molecule, far too high. Short launches in RPBE start each run, seed its spins, and print the charges of r²SCAN+rVV10's orbitals, which they then hold still. Their energies and forces, of which VASP can warn, aren't used.", "search": "Paths were searched with the potential PET-MAD (PET-MAD-S 1.6, learned from r²SCAN without spin), with D3(BJ) added. From 6 choices of reacting atoms it relaxed 281 poses with the bonds half made, tried to climb from 45 of them to saddles, and drove the bonds from 20 other starts, and found 10 paths, repeats included. One of the lowest paths was then tried in DFT. A lower path, or another reaction altogether, may exist. Any barrier between the gas and the path's start wasn't searched for in DFT.", "clusters": "A value “on a cluster” is the slab's in HSE06-D3(BJ), plus the named method's less HSE06-D3(BJ)'s on CH9N2O2Si, which is cut from each structure around the reacting atoms, with H on its 4 cut bonds. A gas is its own cluster. Those runs are PySCF's, all-electron and scalar-relativistic (X2C), with density fitting and no counterpoise correction. The functionals are in x2c-TZVPPall with added diffuse functions, and the VV10 and rVV10 terms are evaluated on densities that were converged without them. CCSD(T) is on restricted Hartree–Fock orbitals in x2c-TZVPPall, with a frozen core, and without the empty natural orbitals that MP2 and HSE06 hardly fill. MP2 adds those orbitals and the step to x2c-QZVPPall with diffuse functions, without extrapolating. Whatever the cluster leaves out, such as most of a molecule's binding by dispersion, stays the hybrid's. As a test of the cut, the change from r²SCAN+rVV10 to HSE06-D3(BJ) in the reaction energy differs by 0.01 eV between cluster and slab, or 1% of that value. In six other cases, ωB97M-V's values on a cluster lay a mean 0.07 eV (6%) from its values on the whole slab in our DFT code, mostly binding more, and 0.19 eV (25%) for one adsorption.", "zero_point_terms": "They are harmonic, from the vibrations of 7 atoms at and around the reacting bonds, with all the others held. Each is for r²SCAN+rVV10's own states, and needn't suit a method whose value is between others. DFT's are from central differences of 0.03 Å, which soften the turning of an X–H, so that a free H₂'s or HF's reads up to about 200i cm⁻¹. "}, "known_errors": ["This sort of step hasn't been checked against measurements. Where 17 of our saddles' energies from the gas were set against experiments, mostly for small molecules on silicon and metals, r²SCAN+rVV10 was off by 0.38 eV on average (70% of their mean size), and too low in 16. On the same structures the error was 0.30 eV (55%) in rev-vdW-DF2, 0.28 eV (51%) in RPBE. These checks, and any counts of repeated searches, are from calculations in our DFT code, another code. On our DFT code's structures for 81 cases, VASP's barriers and energies differed from that code's by a mean 0.016 eV in r²SCAN+rVV10 (1.4% of their mean size), by 0.009 eV or less in HSE06-D3(BJ) and RPBE (under 1%), and by 0.031 eV in rev-vdW-DF2 (3%). In the 38 quickest of 64 cases that were repeated whole, r²SCAN+rVV10's values differed by a median 0.013 eV (1%). But three of those searches ended with another path or site, and had values up to fourfold, or 1.5 eV, apart.", "In 97 random steps of this kind, searched with one potential, a second search with twice the tries found a path more than 0.1 eV lower, or one with no barrier, in 16, where barriers averaged 0.9 eV. Three slower ones hadn't ended, and neither search can find a mechanism that wasn't among its routes.", "In our DFT code, a finer k-mesh moved barriers and reaction energies by under 0.01 eV on average (under 1%), and by 0.17 eV at most.", "Energies are electronic ones, extrapolated to no smearing, with no zero-point, thermal or entropy terms and no spin–orbit coupling. They hold for this slab and coverage, and the slab's size wasn't varied for this case."], "doubts": ["Some of these results are doubtful; see the notes after them."], "reacting_bonds": {"site_and_mechanism": "from a CH₃ bonded to one N", "bonds_to_form": ["O132–H128"], "bonds_to_break": ["C123–H128"]}, "outcome": "No barrier was found along this path. DFT followed it downhill to the reacted state. It starts 0.09 eV below the reactants apart, with the gas's nearest atom 2.5 Å from one of the surface's. The gas can also stay whole, as the adsorbed complex, and the barrier from that is unknown. The path's largest rise is from the path's end to the products apart.", "values": [{"quantity": "barrier from the path's start to its end", "definition": "No saddle was found, in r²SCAN+rVV10. The other methods didn't test that.", "eV": {"r²SCAN+rVV10": 0.0}}, {"quantity": "largest rise", "definition": "Each method's own largest rise from one state to a later one, between the reactants and the products, among the states that it calculated, but for the adsorbed complex. In r²SCAN+rVV10 it's from the path's end to the products apart.", "eV": {"r²SCAN+rVV10": 0.78, "CCSD(T) on a cluster": 0.7, "HSE06-D3(BJ)": 0.74, "rev-vdW-DF2": 0.73, "RPBE": 0.39, "ωB97M-V on a cluster": 0.7}, "agreement": "The slab's 3 methods with dispersion span 0.05 eV, or 6% of r²SCAN+rVV10's value.", "zero_point_term_to_add_eV": {"r²SCAN+rVV10": -0.14}}, {"quantity": "adsorption energy, with the surface already a radical", "definition": "The energy of the adsorbed complex less that of the reactants apart. In that state the surface already has unpaired spins, so the gas isn't merely adsorbed. Only places near the reacting sites were searched.", "eV": {"r²SCAN+rVV10": -1.88, "CCSD(T) on a cluster": -1.4, "HSE06-D3(BJ)": -1.59, "rev-vdW-DF2": -1.95, "RPBE": -1.52, "ωB97M-V on a cluster": -1.47}, "agreement": "The slab's 3 methods with dispersion agree on the sign, and span 0.36 eV, or 19% of r²SCAN+rVV10's value. RPBE, without dispersion, has the same sign as r²SCAN+rVV10.", "zero_point_term_to_add_eV": {"r²SCAN+rVV10": 0.17}}, {"quantity": "reaction energy", "definition": "The energy of the products apart less that of the reactants apart. It's negative where the step releases energy. The surface after was relaxed from this path's end, and may not be in its lowest form.", "eV": {"r²SCAN+rVV10": -1.15, "CCSD(T) on a cluster": -1.07, "HSE06-D3(BJ)": -1.1, "rev-vdW-DF2": -1.27, "RPBE": -1.21, "ωB97M-V on a cluster": -1.1}, "agreement": "The slab's 3 methods with dispersion agree on the sign, and span 0.17 eV, or 15% of r²SCAN+rVV10's value. RPBE, without dispersion, has the same sign as r²SCAN+rVV10.", "zero_point_term_to_add_eV": {"r²SCAN+rVV10": -0.05}}, {"quantity": "reaction energy before anything leaves", "definition": "The energy of the path's end less that of the reactants apart.", "eV": {"r²SCAN+rVV10": -1.93, "CCSD(T) on a cluster": -1.77, "HSE06-D3(BJ)": -1.85, "rev-vdW-DF2": -2.0, "RPBE": -1.59, "ωB97M-V on a cluster": -1.8}, "agreement": "The slab's 3 methods with dispersion agree on the sign, and span 0.15 eV, or 8% of r²SCAN+rVV10's value. RPBE, without dispersion, has the same sign as r²SCAN+rVV10.", "zero_point_term_to_add_eV": {"r²SCAN+rVV10": 0.09}}, {"quantity": "desorption energy of what leaves", "definition": "The energy of the products apart less that of the path's end. It includes the surface's relaxation afterwards, and no barrier to it was searched for.", "eV": {"r²SCAN+rVV10": 0.78, "CCSD(T) on a cluster": 0.7, "HSE06-D3(BJ)": 0.74, "rev-vdW-DF2": 0.73, "RPBE": 0.39, "ωB97M-V on a cluster": 0.7}, "agreement": "The slab's 3 methods with dispersion agree on the sign, and span 0.05 eV, or 6% of r²SCAN+rVV10's value. RPBE, without dispersion, has the same sign as r²SCAN+rVV10.", "zero_point_term_to_add_eV": {"r²SCAN+rVV10": -0.14}}], "notes": ["A separate search over sites and conformers found no product of this equation alone that lies more than 0.05 eV below this path's.", "HSE06-D3(BJ)'s exact exchange is on VASP's coarser grid (PRECFOCK = Fast). "], "states": {"about": "All of these are r²SCAN+rVV10's, unless a key names another method. An atom's number is its place in the cell, and a bonded neighbour is any atom within about 1.3 times the sum of the covalent radii, which at a saddle can be a mere contact. Energies count from the surface before the step, with any arriving gas far away. Stiff vibrations are the harmonic ones above 1300 cm⁻¹, of the atoms around the reacting bonds alone. An atom's moment is that within its Voronoi cell. A slab's gap and edges are those of the whole thin slab at its k-points, surface states and underside included, so they aren't the material's own. Where a molecule has no bound empty level, its LUMO is a state of its box. The dipole is the whole cell's, and is positive where its positive end is on top. Bader's charges are from VASP's smooth valence density, in basins that critic2 found, and in tests lay up to 0.23 e from those of our DFT code (about 6% of Si's, and 10% of H's). ", "in_order": [{"state": "the surface before the step", "is": "a minimum", "lengths_Å": {"C123–H128": 1.1}, "stiff_vibrations_per_cm": [1447, 1468, 1504, 2958, 3007, 3084], "bonded_neighbours_Å": {"C123": "H126 1.09, H128 1.10, H127 1.10, N124 1.45", "H128": "C123 1.10"}, "bader_charges_e": {"C123": 0.52, "H128": 0.02}, "gap_eV": {"r²SCAN+rVV10": 4.43, "HSE06-D3(BJ)": 5.27}, "band_edges_from_the_vacuum_eV": {"r²SCAN+rVV10": {"highest_filled": -5.45, "lowest_empty": -1.02}, "HSE06-D3(BJ)": {"highest_filled": -6.13, "lowest_empty": -0.86}}, "dipole_e_Å": 0.43}, {"state": "the arriving gas", "is": "a molecule of HO", "stiff_vibrations_per_cm": [3693], "bonded_neighbours_Å": {"O132": "H133 0.97"}, "bader_charges_e": {"O132": -0.61}, "moments_muB": {"molecule": 1.0, "O132": 0.95}, "homo_lumo_gap_eV": {"r²SCAN+rVV10": 2.33, "HSE06-D3(BJ)": 4.09}}, {"state": "the adsorbed complex", "is": "a minimum off the path, the lowest that was found with the gas whole, which may lie at another site", "energy_eV": -1.88, "lengths_Å": {"O132–Si112": 1.68, "H133–Si112": 2.21}, "stiff_vibrations_per_cm": [1407, 1466, 1476, 2949, 3020, 3147, 3813], "bonded_neighbours_Å": {"Si112": "H113 1.55, O104 1.64, O132 1.68, N115 1.77, N124 1.91", "O132": "H133 0.96, Si112 1.68", "H133": "O132 0.96"}, "bader_charges_e": {"Si112": 3.12, "O132": -1.46, "H133": 0.67, "sum over the atoms from the gas": -0.79}, "moments_muB": {"cell": 1.0, "N124": 0.56, "N115": 0.29}, "gap_eV": {"r²SCAN+rVV10": 1.66, "HSE06-D3(BJ)": 2.37}, "dipole_e_Å": 0.74, "other_bonds_since_the_reactants": "Si112–O132 formed"}, {"state": "the path's start", "is": "no minimum, but the point from which DFT's free relaxation began, as the potential's search placed it", "energy_eV": -0.09, "lengths_Å": {"O132–H128": 2.54, "C123–H128": 1.1}}, {"state": "the path's end", "is": "a minimum", "energy_eV": -1.93, "lengths_Å": {"O132–H128": 0.98, "C123–H128": 2.23}, "stiff_vibrations_per_cm": [1304, 1468, 1631, 3100, 3223, 3468, 3597], "bonded_neighbours_Å": {"C123": "H126 1.08, H127 1.09, N124 1.38", "H128": "O132 0.98", "O132": "H133 0.97, H128 0.98"}, "bader_charges_e": {"C123": 0.33, "H128": 0.65, "O132": -1.34}, "moments_muB": {"cell": 1.0, "C123": 0.5, "N124": 0.2}, "gap_eV": {"r²SCAN+rVV10": 2.11, "HSE06-D3(BJ)": 2.89}, "dipole_e_Å": 0.43}, {"state": "the surface after the step", "is": "a minimum", "stiff_vibrations_per_cm": [1470, 3152, 3276], "bonded_neighbours_Å": {"C123": "H127 1.08, H126 1.08, N124 1.39"}, "bader_charges_e": {"C123": 0.41}, "moments_muB": {"cell": 1.0, "C123": 0.57, "N124": 0.17}, "gap_eV": {"r²SCAN+rVV10": 2.29, "HSE06-D3(BJ)": 2.98}, "band_edges_from_the_vacuum_eV": {"r²SCAN+rVV10": {"highest_filled": -3.59, "lowest_empty": -1.31}, "HSE06-D3(BJ)": {"highest_filled": -4.12, "lowest_empty": -1.14}}, "dipole_e_Å": 0.24}, {"state": "the leaving gas", "is": "a molecule of H₂O", "lengths_Å": {"O132–H128": 0.96}, "stiff_vibrations_per_cm": [1633, 3781, 3883], "bonded_neighbours_Å": {"H128": "O132 0.96", "O132": "H133 0.96, H128 0.96"}, "bader_charges_e": {"H128": 0.61, "O132": -1.23}, "homo_lumo_gap_eV": {"r²SCAN+rVV10": 7.19, "HSE06-D3(BJ)": 7.95}}]}, "structures": {"about": "Positions in Å of the reacting groups and the atoms that hold them, with the vacuum along +z. The slab is periodic in its plane, so two bonded atoms may be printed a cell apart. The minima and saddles are r²SCAN+rVV10's.", "the path's start": "C123 4.68 13.36 17.90; N124 4.46 13.18 16.47; H126 4.91 12.40 18.38; H127 3.80 13.79 18.40; H128 5.53 14.03 18.09; O132 6.00 14.01 20.59; H133 6.76 14.44 21.03", "the path's end": "C123 5.90 13.93 16.89; N124 4.85 13.49 16.11; H126 6.47 13.18 17.43; H127 5.82 14.93 17.30; H128 7.51 14.96 15.74; O132 8.10 15.62 15.32; H133 8.78 15.12 14.84"}, "notes_on_the_results": {"doubts": ["In the adsorbed complex the surface's own atoms have moments of 1.1 μB in all, where they had almost none. So an electron has already passed, or a bond has opened, and any value that counts from that state isn't from the unreacted gas."]}, "run_times": ["search for the lowest product with the learned potential PET-MAD and D3(BJ), 2 runs (133 to 141 atoms): 750 to 885 s each on 16 vCPUs (AMD EPYC).", "first guesses at the step's saddles with the learned potential PET-MAD and D3(BJ) (141 atoms): 659 s on 16 vCPUs (AMD EPYC).", "relaxations with a learned potential, and not DFT (131 atoms): 60 s on one shared H100.", "checks of the proposed structures with the learned potential PET-MAD and D3(BJ) (141 atoms): 99 s on 8 vCPUs (AMD EPYC).", "search for the step's paths with the learned potential PET-MAD and D3(BJ) (133 atoms): 5,495 s on 16 vCPUs (AMD EPYC).", "single points of a molecule or a capped cluster in HSE06-D3(BJ), ωB97M-V, r²SCAN+rVV10, in a triple-zeta basis, in PySCF, 6 runs (2 to 15 atoms): 13 to 234 s each on 8 vCPUs (AMD EPYC, Intel Xeon).", "CCSD(T) of a molecule or a capped cluster in a triple-zeta basis, with MP2 in a quadruple-zeta one, in PySCF, 3 runs (2 to 13 atoms): 6 to 73 s each on 8 vCPUs (AMD EPYC, Intel Xeon).", "CCSD(T) of a molecule or a capped cluster in a triple-zeta basis, with MP2 in a quadruple-zeta one, in PySCF, 3 runs (12 to 15 atoms): 205 to 690 s each on 16 vCPUs (AMD EPYC)."]}